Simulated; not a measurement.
{"formula": "C9H18Cl2N6OS", "space_group": "P-1", "property": "effective masses", "method": {"name": "r²SCAN+rVV10 without spin–orbit coupling or phonons, as the bare bands' conductivity masses, averaged over each edge's carriers at 300 K", "program": "The DFT code and BoltzTraP2 26.3.1"}, "notes": ["A carrier's mass is the harmonic mean over directions.", "The distance to the next band is the least at one k-point, among the states within 0.1 eV of the edge.", "Values are capped at 50 mₑ. A heavier mass is only rough, and the interpolation's noise can make it far too light.", "Coordinates of k are in the reciprocal axes of the conventional cell.", "The remaining notes are on the crystal's structure and ground state.", "In a crystal of molecules, the gap in r²SCAN+rVV10 was typically 35 to 45% narrower than by G₀W₀ in our tests."], "caution": "Some of these results are doubtful; see the notes after them.", "values": {"electron_mass_mₑ": 3.8, "electron_masses_by_direction_mₑ": {"at 4° from [11−1]": 1.7, "at 9° from [1−1−1]": 5.9, "at 26° from [101]": "over 50"}, "electron_density_of_states_mass_mₑ": 5.8, "effective_density_of_conduction_states_at_300_K_per_cm3": 3.5e+20, "conduction_bottom_at": "zone-boundary point k = (0.5, 0, 0.5)", "distance_to_the_next_conduction_band_eV": 0.08, "hole_mass_mₑ": 4.2, "hole_masses_by_direction_mₑ": {"along [11−1]": 1.5, "at 4° from [1−1−1]": 28, "at 26° from [1−11]": "over 50"}, "hole_density_of_states_mass_mₑ": 10, "effective_density_of_valence_states_at_300_K_per_cm3": 8.4e+20, "valence_top_at": "near k = (0.36, −0.29, 0.47)", "distance_to_the_next_valence_band_eV": 0.05}, "structure": {"cell": {"a": 7.553, "b": 10.212, "c": 10.552, "alpha": 69.71, "beta": 73.89, "gamma": 77.48}, "sites": [["C", "2i", 0.0114, 0.1683, 0.2503], ["C", "2i", 0.0287, 0.4195, 0.3877], ["C", "2i", 0.0383, 0.0789, 0.6205], ["C", "2i", 0.0858, 0.0255, 0.2906], ["C", "2i", 0.2422, 0.0426, 0.6171], ["C", "2i", 0.2407, 0.5067, 0.9476], ["C", "2i", 0.2771, 0.9944, 0.2385], ["C", "2i", 0.2836, 0.2372, 0.1125], ["C", "2i", 0.3877, 0.8534, 0.2668], ["H", "2i", 0.1147, 0.6018, 0.2533], ["H", "2i", 0.1337, 0.7991, 0.7077], ["H", "2i", 0.135, 0.4727, 0.9187], ["H", "2i", 0.1821, 0.4459, 0.6845], ["H", "2i", 0.1801, 0.5487, 0.0342], ["H", "2i", 0.1804, 0.8723, 0.0182], ["H", "2i", 0.1998, 0.0298, 0.9345], ["H", "2i", 0.2416, 0.6117, 0.5796], ["H", "2i", 0.23, 0.2691, 0.4628], ["H", "2i", 0.2747, 0.9476, 0.6986], ["H", "2i", 0.3207, 0.0278, 0.5177], ["H", "2i", 0.2899, 0.4712, 0.3264], ["H", "2i", 0.3128, 0.5844, 0.8592], ["H", "2i", 0.311, 0.7781, 0.2597], ["H", "2i", 0.2929, 0.1288, 0.6294], ["H", "2i", 0.4076, 0.8159, 0.3733], ["H", "2i", 0.4772, 0.1461, 0.8051], ["H", "2i", 0.5114, 0.0832, 0.1086], ["O", "2i", 0.2721, 0.938, 0.9696], ["N", "2i", 0.0331, 0.8013, 0.453], ["N", "2i", 0.0887, 0.291, 0.4678], ["N", "2i", 0.1061, 0.2721, 0.1641], ["N", "2i", 0.1483, 0.5414, 0.618], ["N", "2i", 0.1554, 0.5057, 0.3173], ["N", "2i", 0.3686, 0.1029, 0.1524], ["S", "2i", 0.4179, 0.3601, 0.9893], ["Cl", "2i", 0.0632, 0.2321, 0.8634], ["Cl", "2i", 0.4802, 0.6958, 0.6107]], "relaxed_in": "r²SCAN+rVV10", "starting_structure": "a measured one from the Crystallography Open Database"}, "ground_state": {"method": "r²SCAN+rVV10", "program": "dft", "energy_above_hull_meV_per_atom": 176, "magnetic_order": "none"}, "notes_on_the_results": {"notes": ["Electrons, whose edge lies at the zone-boundary point k = (0.5, 0, 0.5): 1.66 mₑ at 4° from [11−1], 5.91 at 9° from [1−1−1] and 100 at 26° from [101], with a harmonic mean of 3.83. Their density-of-states mass, with all bands and valleys, is 5.85 mₑ. At the edge's own wavevector, the next band lies 0.30 eV higher. Among the states within 0.1 eV of the edge, that vertical distance falls to about 0.08 eV.", "Holes, whose edge lies at a point near k = (0.36, −0.29, 0.47): 1.46 mₑ along [11−1], 27.9 at 4° from [1−1−1] and 900 at 26° from [1−11], with a harmonic mean of 4.17. Their density-of-states mass, with all bands and valleys, is 10.4 mₑ. At the edge's own wavevector, the next band lies 0.25 eV lower. Among the states within 0.1 eV of the edge, that vertical distance falls to about 0.05 eV.", "HSE06 puts the valence top at zone-boundary point k = (0.5, 0.5, 0.5), so the holes' masses may differ from these.", "The remaining notes are on the crystal's structure and ground state.", "Its volume ends 6% smaller than in the measured structure from which it began. The calculation leaves out thermal and zero-point expansion."], "on_the_method": {"known_error": "We have no test on crystals of molecules or on bands as narrow as its electrons' and holes', whose masses depend strongly on the functional, and whose real carriers often hop as small polarons."}}, "run_times": {"this_property": ["r²SCAN+rVV10 single point with band energies, 6 runs (74 atoms, 12 k-points): from 8 s (bands at 1 k-point) to 74 s (bands at 285 k-points) on 16 vCPUs (Intel Xeon), summing to 4.6 min.", "BoltzTraP2, band interpolation and Boltzmann transport (74 atoms, 6 bands, 554 irreducible k-points): 4 s on 4 vCPUs (Intel Xeon).", "Together these used 74 vCPU-minutes."]}}